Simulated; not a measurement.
{"formula": "HfTiMn2", "space_group": "Fm-3m", "property": "optical response and colour of a metal", "method": {"name": "r²SCAN", "program": "dft", "known_error": "In our tests on 21 metals, its reflectance near 633 nm missed the measured one by 4 percentage points in the median, but by 19 to 28 in copper, TiN and AuAl₂, and in an earlier test by 38 in VN."}, "notes": ["The spectrum is that of independent particles, without local fields or spin–orbit coupling. The free electrons' damping isn't calculated, but taken as 0.1 eV. The transitions between bands are smeared by 0.1 eV, and their lifetimes, which would smooth peaks and dips, are left out.", "A reflectance is a flat surface's at normal incidence, and the colour is that of its mirror reflection in daylight. They and ε are means over polarisations. The film is free-standing and has that mean ε, and the sunlight is AM1.5G. The sphere is far smaller than the wavelength, and a value for a range is a mean over photon energy. The dip is the lowest clear local minimum from 390 to 750 nm, and its place is only rough.", "These are the figures of the magnetic order that is given, and can change much with that order. The plasma energy and colour can be far off if the moments are false.", "The lowest plasmon is taken as the first energy at which ε₁ rises through zero with an ε₂ under 2, or under 5 if that zero is sharp. The strongest peak of energy loss can lie far higher. Over 8 eV ε₁ often grazes zero, so the plasmon can be many eV wide, and another zero could have counted. Its energy hasn't been tested against measurement.", "The remaining notes are on the crystal's structure and ground state.", "r²SCAN can give a metal moments that are too large, or that the real one lacks, and can choose the wrong order.", "r²SCAN's large moments on Mn made several metals' volumes over 5% too large in our tests."], "values": {"unscreened_plasma_energy_of_free_electrons_eV": 5.75, "lowest_plasmon_eV": 17.08, "interband_onset_eV": null, "reflectance_percent": {"450 nm": 39, "550 nm": 37, "633 nm": 34, "650 nm": 35}, "permittivity_at_633_nm": {"ε1": 2.0, "ε2": 7.8}, "dip_in_reflectance": {"wavelength_nm": 630, "reflectance_percent": 34}, "interband_ε2": {"0.5 eV": 52, "0.75 eV": 25, "1 eV": 17, "1.25 eV": 11, "1.5 eV": 6.6, "2 eV": 7.7, "3 eV": 13, "5 eV": 12}, "colour_CIELAB": {"L*": 67, "a*": -1, "b*": -3, "C*": 4}, "sunlight_absorbed_by_an_opaque_piece_percent": 42, "daylight_through_a_10_nm_film_percent": 41, "absorption_of_a_small_sphere_in_water_um2_per_um3": {"400 to 700 nm": 17, "700 to 1350 nm": 10}, "mean_interband_ε2_from_800_to_2500_nm": 19}, "structure": {"cell": {"a": 6.387}, "sites": [["Hf", "4a", 0, 0, 0], ["Ti", "4b", 0.5, 0.5, 0.5], ["Mn", "8c", 0.25, 0.25, 0.25]], "relaxed_in": "r²SCAN", "starting_structure": "a calculated one from the Alexandria database"}, "ground_state": {"method": "r²SCAN", "program": "dft", "energy_above_hull_meV_per_atom": 101, "magnetic_order": "ferrimagnetic"}, "notes_on_the_results": {"notes": ["The mean ε₁ first rises through zero at 1.86 eV, but with an ε₂ of 7.3 that is too damped to count as a plasmon. The lowest zero that is sharp, or has little loss, is the plasmon at 17.08 eV.", "Up to 8 eV, the mean ε₂ of the transitions between bands has a local peak of 16 at 4.6 eV. It is already over 1 at 0.3 eV, the lowest energy that is looked at, so no onset is given. A clear window, in which it stays under 1 just above the plasmon, is looked for only where the plasmon lies under 5 eV.", "Between 0.5 and 5 eV, a small sphere of it in water absorbs with its most prominent peak at 1.71 eV, where its cross-section for each volume is 26 μm² per μm³ and ε is −3.1 + 7.0i. By 5 eV that cross-section has risen further, to 43. The sphere's plasmon needs ε₁ near −3.5 and a small ε₂."]}, "run_times": {"this_property": ["r²SCAN single point with independent-particle optics (4 atoms, 15×15×15 k-mesh, 78 bands, k·p interpolation between the k-points, spin-polarised): 2.6 min on 4 vCPUs (Intel Xeon)."]}}